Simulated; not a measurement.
{"formula": "BiMnO3", "space_group": "C2/c", "property": "surface energy and work function", "of": {"face": "(1 1 1)", "termination": "O (out of BiO), with half a plane of O at 0.14 Å, Bi (out of BiO) at 0.23 Å and Bi at 0.32 Å beneath it as cut"}, "method": {"name": "r²SCAN on a slab", "program": "dft", "known_error": "In our r²SCAN tests on four faces of Fe and Ni, work functions were 0.25 to 1.0 eV too low, and Fe's mean surface energy matched measurement; other magnets' are untested."}, "notes": ["The slab was started in the crystal's magnetic order, and no other was tried at the face.", "The surface stress is rough: in our test on one face of a metal, it went from 0.8 to 1.9 N/m with the mesh and the thickness.", "The moments are sizes, for each element's outermost atoms, however deep those lie. Each is within a sphere whose radius is about 0.4 of its atom's shortest bond, so a change in that bond at the face changes the value by that alone.", "The cut isn't flat, but goes round some atoms.", "The slab's atoms weren't shaken in DFT, so any distortion that orders the orbitals at the face may have been missed. In our tests with a U on six faces whose ions have a choice of orbitals, shaking lowered two surface energies, by 12 and 23%.", "The slab is bare and stoichiometric. A learned potential (PET-OMat) chose its cut and starting positions, from which r²SCAN relaxed it, with its middle held. A reconstruction may have been missed, and no other thickness was tried.", "The values leave out spin–orbit coupling.", "The remaining notes are on the crystal's structure and ground state.", "Without a U, r²SCAN can turn an insulating oxide or halide with moments into a metal.", "r²SCAN can give a metal moments that are too large, or that the real one lacks, and can choose the wrong order."], "caution": "Some of these results are doubtful; see the notes after them.", "structure": {"cell": {"a": 9.59, "b": 5.534, "c": 9.67, "beta": 108.15}, "sites": [["Bi", "8f", 0.134, 0.2092, 0.6274], ["Mn", "4c", 0.25, 0.25, 0], ["Mn", "4e", 0, 0.243, 0.25], ["O", "8f", 0.0908, 0.1916, 0.0831], ["O", "8f", 0.1589, 0.4663, 0.3804], ["O", "8f", 0.1499, 0.0375, 0.8422]], "relaxed_in": "r²SCAN", "starting_structure": "a calculated one from the Materials Project", "slab": {"atoms": 60, "thickness_A": 11.9, "surface_cell": {"a": 5.54, "b": 11.14, "gamma": 90.8}}}, "values": {"surface_energy_J_per_m2": 0.76, "work_function_eV": 3.84, "tensile_surface_stress_averaged_over_directions_N_per_m": 1.7, "outer_atoms_move_out_from_slab_middle_A": {"O": -0.1}, "moment_within_spheres_of_topmost_atoms_μB": {"Mn": {"least": 2.89, "greatest": 3.66}}, "their_moment_within_spheres_in_the_crystal_μB": {"Mn": {"least": 3.02, "greatest": 3.81}}}, "ground_state": {"method": "r²SCAN", "program": "dft", "energy_above_hull_meV_per_atom": 34, "magnetic_order": "ferromagnetic", "kind_of_order_is_decided_in_this_method": false}, "notes_on_the_results": {"notes": ["The cut breaks 6.5 Mn–O (1.93 to 2.06 Å) and 3.2 Bi–O (2.46 Å) bonds per nm², besides 13.0 Bi–O (2.70 to 2.98 Å) contacts, for the two new faces together.", "In r²SCAN+U (U = 1.7 eV on Mn) the crystal has a gap of 0.31 eV. Here it's relaxed and cut without the U, which our slabs keep only for closed shells, or for magnets with a clear gap. The slab's d or f electrons may still have settled in other orbitals than the crystal's, which isn't checked directly.", "The remaining notes are on the crystal's structure and ground state.", "A state with opposed spins, which keeps the starting structure's unequal bonds, lies a little higher, and the real crystal may be in it."]}, "run_times": {"this_property": ["The learned potential PET-OMat, first guess at the structure, which DFT may not use (20 atoms): 11 s on 4 vCPUs (AMD EPYC).", "The learned potential PET-OMat, screening and relaxations of candidate slabs, 3 runs (at most 96 atoms): from 2.0 min (1 face) to 11 min (15 faces) on 16 vCPUs (AMD EPYC), summing to 17 min.", "r²SCAN relaxation in a fixed cell, 5 runs (spin-polarised, cell with vacuum): from 4.6 min (60 atoms, 28 k-points, 9 steps) to 13 min (80 atoms, 28 k-points, 10 steps) on 16 vCPUs (AMD EPYC), summing to 37 min.", "r²SCAN single point, 10 runs (spin-polarised): from 2.0 min (20 atoms, 800 k-points) to 11 min (40 atoms, 480 k-points) on 16 vCPUs, summing to 54 min.", "r²SCAN single point with band energies (40 atoms, 100 k-points, bands at 38 k-points, spin-polarised, cell with vacuum): 4.8 min on 16 vCPUs (AMD EPYC).", "Together these used 30 vCPU-hours.", "These runs were for 5 cuts of its faces together."]}}